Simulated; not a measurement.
{"step": "HfCp(NH)Cl3* → HfCp(NH)Cl2* + Cl*", "abbreviations": {"Cp": "cyclopentadienyl, C5H5"}, "face": "HfN(100)", "about": "Part of a network of reactions for the thermal atomic layer deposition of HfN on itself. The slab was cut from the crystal at rev-vdW-DF2's lattice (a = 4.529 Å), and is 6.9 Å thick, with its lowest 50% of atoms held and Hf and N outermost. In rev-vdW-DF2 it had the lowest surface energy of 6 endings with the film's own formula, of 6 low-index faces that aren't polar, each in its smallest cell. In rev-vdW-DF2's tests of this slab with Cl, CO and an adatom, a finer k-mesh than the energies' moved an energy of adsorption by up to 0.02 eV (1.1%), a wider cell (where the site was the same) by 0.01 eV (0.6%), and more held layers by 0.07 eV (3.0%), where the percentages are of those energies' mean size. Its low work function can bring the program's warning of density in the vacuum, but 7.5 Å more vacuum moved the energies of NH₃, NH₂ and Br by at most 0.001 eV (0.1% of their binding). Vibrations are taken on a rigid slab, so by the reduced mass the stretch of a bond to one of its N, other than H's, can be a quarter or more too low.", "method": "Plane-wave PAW DFT in our DFT code. rev-vdW-DF2 made the structures and vibrations, from starts that learned potentials proposed, and r²SCAN+rVV10, optB88-vdW and RPBE are single points on those structures. optB88-vdW is close kin to rev-vdW-DF2, so their agreement shows little, and RPBE has no dispersion, so it binds large fragments too weakly. A star marks what is adsorbed. Each fragment is alone in its cell on a clean face, where a film that grows is crowded and rough. Energies are electronic, with no zero-point energy unless they say so. The slab is Hf60N60, with its lowest 60 atoms held, in a cell of 1.54 nm² by 25 Å, with a dipole correction. Its k-mesh is 2×2 shifted for structures and 3×3 shifted for energies, which are extrapolated from a Gaussian smearing of 0.2 eV. Each energy had a search for lower electronic states. rev-vdW-DF2's also tested for a magnet, and the other methods have spin only where it found one. Wavenumbers are with the slab held still, so by the reduced mass the stretch of a bond to one of its atoms is too low, by up to about half where that atom is much the lighter. Reactants and products are each at their lowest found, and apart, from runs that aren't among those timed here. Atoms count as bonded within 1.22 times the sum of their covalent radii plus 0.1 Å, and hollows of different stacking aren't told apart.", "search": "The learned potential PET-MAD began 18 scans and 40 guesses with the bonds half made, and refined the lowest, which it also tried at 24 other places. Another learned potential climbed from 32 copies of the lowest tops. DFT tried 4 of the lowest paths, and a lower one may exist. Moves between sites and conformers are taken to be faster than the step. One calculator jumped between all these structures, which is the likely cause of any warning on its trajectory's energy.", "known_errors": ["Against 15 barriers of small molecules on Ru, Rh, Ir and NiAl, derived from measurements (three are those of functionals that match molecular beams, one of them RPBE), the mean absolute error was 0.41 eV (46% of the mean size) in rev-vdW-DF2, 0.50 (55%) in r²SCAN+rVV10, 0.35 (39%) in optB88-vdW and 0.16 (18%) in RPBE. On average rev-vdW-DF2 put the 7 from the gas 0.56 eV (77%) too low, the 5 splittings on the surface 0.29 eV (31%) too low and the 3 recombinations 0.28 eV (22%) too high. In rev-vdW-DF2, 29 differences between them of over 0.2 eV (0.87 on average) were 58% off, and 86% had the right sign. So rev-vdW-DF2 missed our pass mark (0.2 eV and 25%, with differences under 50% off and 85% right in sign). RPBE met it. Trends between faces are barely tested. No measured case had a halogen, a precursor or a large ligand, or was on Mo or a silicide.", "In all 26 whole reactions that were checked against tabulated enthalpies (of metal halides, carbonyls and RuO₄), all four methods put the way from the gaseous precursor to the film too far uphill, by a mean 1.6 to 1.9 eV a molecule (47% to 57% of the mean size). Their spread doesn't show this error, and how it's shared among the steps is unknown.", "A random 162 steps were searched again on PET-MAD alone, about three times as hard and from another seed. In rev-vdW-DF2 its top was over 0.1 eV lower (about 14% of a typical barrier) in 24, and that much higher in 11. Only 10 of the lower ones were converged saddles that lead to the products, and those were at most 0.5 eV lower.", "As a test of the program alone, VASP made r²SCAN+rVV10 single points on the same structures for 1099 steps of smaller fragments without spin. Its barriers differed from our DFT code's by a mean 0.004 eV (0.6% of their mean size), and by at most 0.03."], "outcome": "The top is a saddle that was converged on DFT's forces, with a negative curvature along its mode. DFT relaxations from its two sides gave the structures before and after it. Those could stop at 0.05 eV/Å, so either may be a shelf and no true minimum.", "top_above_the_reactants_eV": {"rev-vdW-DF2": 0.59, "r²SCAN+rVV10": 0.62, "optB88-vdW": 0.59, "RPBE": 0.61, "range": "0.03 eV, 5% of their mean size (0.03 eV without RPBE)"}, "reaction_energy_eV": {"r²SCAN+rVV10": -0.02, "optB88-vdW": 0.03, "RPBE": 0.22, "signs": "too near zero to tell"}, "rates": {"about": "By transition-state theory, at kT/h over the highest in free energy of the top and the two sides, with no tunnelling, diffusion or count of equivalent paths. Where two fragments meet, a constant is per site, and is to be multiplied by both coverages. The adsorbate's atoms vibrate harmonically on a rigid slab, with imaginary modes and those under 50 cm⁻¹ raised to that, which understates the entropy of what is loosely bound.", "°C": [200, 300, 400], "forward": {"rev-vdW-DF2_zero_point_change_to_the_top_eV": -0.01, "rev-vdW-DF2_prefactor_over_the_top_at_300_°C_per_s": "4.1e+12", "log10_rate_constant_per_s": {"rev-vdW-DF2": [6.4, 7.5, 8.3], "r²SCAN+rVV10": [6.1, 7.3, 8.1], "optB88-vdW": [6.5, 7.6, 8.3], "RPBE": [6.2, 7.3, 8.1], "range": [0.4, 0.3, 0.2], "range_without_RPBE": [0.4, 0.3, 0.2]}}, "backward": {"rev-vdW-DF2_zero_point_change_to_the_top_eV": 0.03, "rev-vdW-DF2_prefactor_over_the_top_at_300_°C_per_s": "2.8e+12", "log10_rate_constant_per_s": {"rev-vdW-DF2": [6.3, 7.4, 8.1], "r²SCAN+rVV10": [5.4, 6.6, 7.5], "optB88-vdW": [6.2, 7.3, 8.0], "RPBE": [8.0, 8.7, 9.3], "range": [2.6, 2.1, 1.8], "range_without_RPBE": [0.9, 0.8, 0.6]}}}, "in_rev-vdW-DF2": {"apart": {"HfCp(NH)Cl3*": "Hf to 1 Hf; Cl to 1 Hf (×3); N to 1 Hf", "HfCp(NH)Cl2*": "Hf to 4 Hf and 1 N; C to 1 Hf; Cl to 1 Hf (×2); N to 1 Hf", "Cl*": "Cl to 1 Hf"}, "along_the_path": {"before": {"eV_against_the_top_on_the_structures_mesh": -0.57, "parting_Hf1–Cl12_Å": 2.69, "bonded": "Hf to 1 Hf; Cl to 1 Hf (×3); N to 1 Hf"}, "top": {"eV_against_the_top_on_the_structures_mesh": 0.0, "parting_Hf1–Cl12_Å": 4.14, "bonded": "Hf to 4 Hf and 1 N; Cl to 2 Hf; Cl to 1 Hf (×2); N to 1 Hf"}, "after": {"eV_against_the_top_on_the_structures_mesh": -0.16, "parting_Hf1–Cl12_Å": 5.26, "bonded": "Hf to 4 Hf and 1 N; Cl to 1 Hf (×3); N to 1 Hf"}}, "at_the_top": {"bonds_to_the_slab_Å": {"Hf1–N(s)": [2.39], "Hf1–Hf(s)": [3.25, 3.58, 3.61, 3.76], "Cl12–Hf(s)": [2.65, 2.96], "Cl13–Hf(s)": [2.52], "Cl14–Hf(s)": [2.53], "N15–Hf(s)": [2.12]}, "own_bonds_Å": {"Hf1–C2": 2.59, "Hf1–C4": 2.56, "C2–C4": 1.41, "Hf1–C6": 2.54, "C4–C6": 1.42, "Hf1–C8": 2.54, "C6–C8": 1.41, "Hf1–C10": 2.58, "C2–C10": 1.41, "C8–C10": 1.42, "Hf1–Cl13": 2.61, "Hf1–Cl14": 2.61, "Hf1–N15": 1.97}, "bader_charge_e": -1.56, "bader_charges_e": {"Hf1": 2.12, "C2": -0.13, "C4": -0.14, "C6": -0.15, "C8": -0.16, "C10": -0.13, "Cl12": -0.74, "Cl13": -0.71, "Cl14": -0.72, "N15": -1.4}, "work_function_eV": {"clean": 2.87, "with_it": 3.4}, "d_band_centre_of_the_bonded_atoms_when_clean_eV": 1.44, "largest_move_of_a_slab_atom_Å": 0.32, "wavenumbers_cm-1": "13 40 53 56 68 80 96 117 122 126 190 212 212 216 236 241 263 293 296 497 508 598 604 631 719 795 808 814 834 837 892 901 1003 1021 1056 1061 1134 1251 1368 1371 1431 1442 3132 3136 3149 3159 3168 3445", "structure_Å": "Hf1 0.00 0.00 2.69; C2 -0.85 0.38 5.10; H3 -1.83 0.83 5.25; C4 0.37 1.08 4.98; H5 0.50 2.16 5.00; C6 1.41 0.12 4.80; H7 2.46 0.33 4.64; C8 0.82 -1.16 4.80; H9 1.34 -2.11 4.67; C10 -0.58 -1.00 5.00; H11 -1.32 -1.79 5.05; Cl12 4.02 -0.91 2.31; Cl13 1.58 2.06 2.44; Cl14 -0.97 -2.41 2.46; N15 -1.66 0.96 2.24; H16 -2.36 1.39 2.86; Hf(s) -1.72 0.99 0.12; Hf(s) 1.42 1.80 -0.06; Hf(s) -0.93 -2.15 -0.06; Hf(s) 2.24 -1.34 -0.01; N(s) 0.26 -0.18 0.32; Hf(s) 5.26 -0.57 -0.01"}}, "notes": ["Whatever has over nine atoms other than H is in a wider cell than the rest. Each energy is taken against its own cell's clean slab."], "doubts": ["Some of these results are doubtful; see the notes after them."], "notes_on_the_results": {"doubts": ["On a rigid slab the saddle has no imaginary mode, so its lowest one is left out of the rates."]}, "run_times": ["a search for a fragment's poses with the learned potential PET-MAD (136 atoms): 1,455 s on 16 vCPUs (Intel Xeon).", "a search for a step's saddles with the learned potential PET-MAD (136 atoms): 2,023 s on 16 vCPUs (AMD EPYC).", "rev-vdW-DF2 search for a saddle and its ends in our DFT code, with the learned potential PET-MAD choosing the steps, 2 runs (136 atoms): 1,531 to 8,473 s each on 16 vCPUs (AMD EPYC, Intel Xeon).", "rev-vdW-DF2 relaxation of a slab in our DFT code (120 atoms): 125 s on 16 vCPUs (AMD EPYC).", "a run of our DFT code that needed more memory, 2 runs (120 to 136 atoms): 719 to 1,107 s each on 16 vCPUs (Intel Xeon).", "rev-vdW-DF2 single point on a slab in our DFT code, with a search for lower electronic states, 2 runs (120 to 136 atoms): 472 to 928 s each on 32 vCPUs (AMD EPYC).", "r²SCAN+rVV10 single point on a slab in our DFT code, with a search for lower electronic states, 2 runs (120 to 136 atoms): 877 to 899 s each on 16 vCPUs (Intel Xeon).", "optB88-vdW single point on a slab in our DFT code, with a search for lower electronic states, 2 runs (120 to 136 atoms): 213 to 219 s each on 16 vCPUs (AMD EPYC).", "RPBE single point on a slab in our DFT code, with a search for lower electronic states, 2 runs (120 to 136 atoms): 162 to 210 s each on 16 vCPUs (AMD EPYC).", "rev-vdW-DF2 single point on a slab in our DFT code, with a search for lower electronic states (120 atoms): 70 s on 16 vCPUs (AMD EPYC).", "searches for saddles and their ends with a learned potential, and not DFT (136 atoms): 23 s on one shared H100.", "rev-vdW-DF2 force constants of an adsorbate by finite differences in our DFT code, 3 runs (136 atoms): 1,870 to 2,936 s each on 16 vCPUs (AMD EPYC, Intel Xeon)."]}